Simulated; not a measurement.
{"material": "amorphous SiO₂/largely crystalline HfO₂ with an oxide layer of 75% Ta and 25% Gd", "family": "dipole layers between amorphous silica and largely crystalline hafnia", "design": {"dopant": "Gd", "codopant": "Ta", "share": 75}, "added_cations_1e14_per_cm2": {"Gd": 1.81, "Ta": 5.44}, "method": "Learned potentials made this structure. NEP89 quenched the two films, and PET-MAD relaxed them, and then, with every mass set to 25 u, melted the middle of the stack at 5000 K, held it at 3200 K for 4.5 ps, cooled it to 1400 K in 9 ps and then to 100 K, and relaxed it. r²SCAN in VASP at 420 eV (PAW, Γ point, dipole correction) then relaxed it for up to 12 steps, towards 0.12 eV/Å. Atoms tagged 0 stayed where the potentials put them, and those tagged 2 moved as one body. A threshold shift is the vacuum step of a blank, which is the same stack with a layer of HfO₂, less this stack's. The learned potential is poor for open 4f shells, so it melted Y in place of Gd, and only the DFT relaxation tells the two apart. There Gd is trivalent, with its 4f electrons held in the core, so their levels are left out of the gap. Our DFT code has no PAW file of Eu, Gd or Yb with 4f in the core, so VASP calculated these cells. The undoped ones are our DFT code's.", "check_against_measurements": "This method missed its check: for six elements, differences between mean shifts were 0.32 V off, where 0.25 was allowed and predicting no change gives 0.44. That supports a large change's direction, and not its size. The other quantities are unchecked. Measured with Gd alone, in other stacks: about −0.35 V from a cap of unknown dose, though +0.11 V without the gate's silicon overlayer (Caraveo-Frescas et al., Applied Physics Letters, 2012).", "limits": "There is no silicon channel, gate metal or fixed charge, and the layer was put at the interface by hand. The potentials have no explicit long-range electrostatics. PET-MAD's energies favour large dipoles more than r²SCAN's do, so it probably exaggerates differences between layers. The slab's free faces can set its gap. The melt's height is fixed by an assumed volume for each oxide, which the added thickness mostly repeats.", "note": "This is one small glass. Its step scatters from glass to glass by 0.6 to 1.2 V, depending on the layer, so only the mean of many is a prediction. A state's shares are of its weight inside VASP's PAW spheres, and another division would give other shares.", "zero_of_the_shifts": "The blank only adds HfO₂ to HfO₂, which should shift nothing, yet its vacuum step lies 0.26 ± 0.05 V from that of the stack with no layer, for an unknown cause. So the zero of these shifts is unsure by about that much, and those from the blank were mostly more negative than the measured ones. This layer's mean shift is negative from the blank and positive from the stack with no layer, so the calculation doesn't show which way it moves a threshold.", "threshold_shift_of_all_cells_V": {"mean": -0.2, "standard_error": 0.069, "cells": 125, "mean_from_the_stack_with_no_layer": 0.067}, "r2SCAN": {"vacuum_step_hafnia_less_silica_eV": -0.158, "slab_gap_eV": 3.131, "highest_filled_state_shares": {"O": 0.89, "Si": 0.0, "Hf": 0.09, "Gd": 0.01, "Ta": 0.0}, "lowest_empty_state_shares": {"O": 0.59, "Si": 0.4, "Hf": 0.0, "Gd": 0.0, "Ta": 0.01}, "threshold_shift_V": -0.897, "largest_force_left_eV_per_angstrom": 0.264, "dopants": {"Gd": {"effective_coordination_number": 5.34, "oxygen_bond_angstrom": 2.29, "share_of_its_oxygens_on_Si": 0.4, "share_of_its_oxygens_on_Hf": 0.5}, "Ta": {"effective_coordination_number": 5.37, "oxygen_bond_angstrom": 1.973, "share_of_its_oxygens_on_Si": 0.12, "share_of_its_oxygens_on_Hf": 0.72}}, "Si_O_Si_bridges": 44, "oxygens_on_one_Si": 7, "O_O_bonds": 0}, "structure_from_the_learned_potentials": {"cell_angstrom": [10.5, 10.5, 30.0], "elements": "O Si O O O Si Si Si Si O O Si O O Si O O Si O O O Si O O O O O Si Si Si O O O O O Si O Si O Si O O O Si Si O O O Si Si O O Si O Si O O O O O O Si O O Si O O O O O O Si Hf O O Hf O Hf O Hf O O Hf O Hf O O O O O Hf Hf Hf O O Hf O O O Hf O Hf O Hf O O O O Hf Hf Hf Hf O Hf O O O Hf O O O O O Hf O Hf O O O O Hf O O O O Hf O O O O O Hf O O O O Gd O O O O O O O Ta O O Gd Ta O O O Ta O O O Ta Ta O Ta", "tags": "00010110100001111010110111100011010001011100000110011110100001100101011122221121112222111111222122112222111122111222211221212211111221112122221111111111111111111111111111", "positions_angstrom": [[9.705, 2.914, 5.455], [5.353, 4.503, 6.866], [2.316, 9.972, 5.98], [5.864, 3.67, 10.761], [0.91, 6.389, 7.796], [8.75, 8.045, 12.38], [5.071, 0.119, 11.953], [0.956, 6.766, 6.197], [0.951, 7.177, 13.274], [6.154, 0.969, 8.062], [7.594, 1.298, 5.893], [10.492, 2.656, 8.606], [0.578, 3.699, 7.51], [8.367, 8.095, 10.79], [4.488, 2.805, 10.934], [1.853, 5.816, 10.411], [2.124, 9.886, 10.279], [9.18, 1.547, 6.232], [5.406, 10.27, 10.373], [6.654, 5.392, 6.487], [2.541, 3.67, 13.605], [2.213, 9.711, 11.902], [1.204, 1.643, 8.984], [1.227, 0.324, 12.536], [0.943, 7.478, 14.875], [4.802, 1.715, 12.099], [8.539, 4.256, 12.099], [7.882, 5.614, 7.492], [3.874, 9.891, 6.517], [2.011, 6.292, 8.981], [9.909, 6.95, 12.775], [6.632, 6.17, 10.249], [5.508, 2.968, 6.349], [1.971, 5.911, 13.059], [10.183, 0.298, 5.882], [0.75, 9.684, 6.445], [4.953, 0.424, 5.814], [8.091, 6.825, 9.828], [9.308, 1.839, 7.83], [2.115, 4.455, 12.212], [10.142, 0.158, 10.469], [3.246, 3.819, 11.209], [0.666, 5.363, 5.373], [6.073, 1.426, 6.496], [3.725, 6.947, 6.679], [9.153, 5.271, 6.648], [5.13, 4.514, 8.487], [0.538, 4.136, 11.918], [9.66, 4.477, 11.003], [10.303, 4.247, 6.189], [4.221, 5.457, 6.222], [9.848, 3.33, 9.878], [0.929, 0.096, 9.431], [7.392, 7.811, 13.229], [6.304, 4.699, 9.621], [3.804, 10.355, 8.081], [9.464, 1.455, 12.954], [2.442, 7.147, 5.743], [4.506, 8.368, 6.442], [0.769, 9.697, 8.079], [0.193, 8.203, 5.98], [6.535, 8.941, 14.067], [6.198, 10.112, 12.983], [7.91, 7.113, 8.143], [4.909, 0.551, 9.03], [1.622, 8.297, 12.349], [7.689, 4.542, 8.713], [4.213, 1.929, 9.589], [3.37, 6.848, 8.275], [3.727, 9.826, 12.376], [9.399, 5.876, 10.162], [10.143, 0.308, 12.108], [0.864, 6.55, 24.188], [0.856, 2.548, 22.62], [0.864, 5.073, 22.804], [4.362, 1.296, 24.2], [6.8, 1.841, 18.708], [7.997, 2.649, 17.28], [2.614, 5.399, 24.62], [2.591, 10.044, 18.895], [9.355, 1.395, 20.092], [7.604, 9.44, 15.188], [6.111, 3.959, 23.094], [6.114, 0.148, 24.627], [0.86, 1.293, 24.2], [7.86, 10.326, 22.806], [6.171, 9.878, 17.443], [4.017, 0.878, 19.637], [0.799, 5.364, 19.484], [2.539, 8.817, 20.915], [7.844, 7.739, 20.444], [4.533, 2.652, 20.514], [7.862, 6.549, 24.191], [4.359, 7.797, 22.613], [0.862, 10.328, 22.799], [0.77, 2.503, 20.444], [2.611, 2.59, 24.575], [7.857, 2.549, 22.615], [7.888, 6.69, 18.53], [9.885, 10.298, 19.096], [6.114, 7.839, 24.568], [7.861, 1.298, 24.198], [4.363, 10.324, 22.811], [2.612, 3.958, 23.099], [9.626, 3.729, 20.909], [4.272, 6.16, 17.834], [8.337, 2.338, 15.358], [6.006, 6.536, 20.111], [6.112, 9.211, 23.096], [9.611, 9.214, 23.085], [7.57, 8.624, 17.129], [2.688, 4.88, 18.652], [0.951, 8.365, 18.769], [4.363, 6.544, 24.195], [2.606, 7.842, 24.565], [9.604, 2.594, 24.576], [7.858, 7.799, 22.606], [0.938, 7.306, 20.534], [2.617, 3.465, 20.924], [9.613, 5.404, 24.618], [4.361, 5.073, 22.805], [4.337, 8.909, 18.982], [9.612, 7.844, 24.555], [4.354, 7.655, 20.513], [4.359, 2.545, 22.615], [2.611, 9.21, 23.091], [6.118, 9.003, 20.938], [0.374, 4.671, 14.992], [1.258, 0.578, 20.135], [7.999, 9.262, 19.08], [5.868, 10.469, 19.35], [9.613, 0.15, 24.616], [6.112, 5.398, 24.619], [9.458, 6.478, 20.551], [3.704, 6.124, 15.109], [7.69, 2.619, 20.505], [2.607, 0.147, 24.619], [0.75, 1.617, 15.413], [7.862, 5.076, 22.803], [0.864, 7.798, 22.602], [6.109, 2.59, 24.57], [9.61, 3.961, 23.099], [6.086, 3.794, 21.104], [9.726, 8.967, 20.887], [3.246, 0.675, 17.161], [6.186, 1.258, 20.953], [9.499, 3.422, 13.833], [2.806, 3.476, 16.348], [9.43, 9.475, 12.77], [9.628, 3.612, 17.923], [2.854, 6.343, 20.175], [8.866, 0.722, 17.429], [9.752, 8.802, 16.658], [0.899, 0.281, 17.77], [9.412, 5.246, 18.919], [4.604, 4.077, 19.009], [5.196, 8.416, 14.832], [9.429, 0.363, 15.344], [0.753, 7.58, 16.827], [9.997, 6.309, 17.401], [1.882, 5.833, 16.993], [1.679, 2.921, 18.586], [2.189, 4.78, 15.148], [7.635, 4.363, 19.284], [6.683, 4.306, 16.962], [6.195, 7.101, 16.871], [1.843, 1.809, 16.912], [6.135, 5.488, 18.274], [2.708, 8.362, 16.789], [4.282, 7.424, 16.246]]}, "structure_after_r2SCAN": {"cell_angstrom": [10.5, 10.5, 30.0], "elements": "O Si O O O Si Si Si Si O O Si O O Si O O Si O O O Si O O O O O Si Si Si O O O O O Si O Si O Si O O O Si Si O O O Si Si O O Si O Si O O O O O O Si O O Si O O O O O O Si Hf O O Hf O Hf O Hf O O Hf O Hf O O O O O Hf Hf Hf O O Hf O O O Hf O Hf O Hf O O O O Hf Hf Hf Hf O Hf O O O Hf O O O O O Hf O Hf O O O O Hf O O O O Hf O O O O O Hf O O O O Gd O O O O O O O Ta O O Gd Ta O O O Ta O O O Ta Ta O Ta", "tags": "00010110100001111010110111100011010001011100000110011110100001100101011122221121112222111111222122112222111122111222211221212211111221112122221111111111111111111111111111", "positions_angstrom": [[9.705, 2.914, 5.455], [5.353, 4.503, 6.866], [2.316, 9.972, 5.98], [5.868, 3.657, 10.753], [0.91, 6.389, 7.796], [8.713, 8.113, 12.322], [5.03, 0.153, 11.943], [0.956, 6.766, 6.197], [0.901, 7.278, 13.146], [6.154, 0.969, 8.062], [7.594, 1.298, 5.893], [10.492, 2.656, 8.606], [0.578, 3.699, 7.51], [8.352, 8.145, 10.728], [4.464, 2.828, 10.888], [1.895, 5.768, 10.399], [2.204, 9.987, 10.242], [9.18, 1.547, 6.232], [5.38, 10.277, 10.374], [6.654, 5.392, 6.487], [2.611, 3.852, 13.465], [2.216, 9.751, 11.856], [1.204, 1.643, 8.984], [1.227, 0.341, 12.527], [0.91, 7.736, 14.7], [4.696, 1.735, 12.066], [8.525, 4.302, 12.059], [7.882, 5.614, 7.492], [3.874, 9.891, 6.517], [2.011, 6.292, 8.981], [9.854, 7.0, 12.701], [6.633, 6.178, 10.233], [5.508, 2.968, 6.349], [1.972, 6.058, 12.937], [10.183, 0.298, 5.882], [0.75, 9.684, 6.445], [4.953, 0.424, 5.814], [8.088, 6.849, 9.812], [9.308, 1.839, 7.83], [2.124, 4.612, 12.05], [10.168, 0.134, 10.433], [3.243, 3.864, 11.087], [0.666, 5.363, 5.373], [6.073, 1.426, 6.496], [3.725, 6.947, 6.679], [9.153, 5.271, 6.648], [5.13, 4.514, 8.487], [0.547, 4.225, 11.843], [9.647, 4.506, 10.974], [10.303, 4.247, 6.189], [4.221, 5.457, 6.222], [9.842, 3.347, 9.857], [0.954, 0.101, 9.417], [7.33, 7.871, 13.128], [6.309, 4.697, 9.627], [3.804, 10.355, 8.081], [9.486, 1.559, 12.815], [2.442, 7.147, 5.743], [4.506, 8.368, 6.442], [0.769, 9.697, 8.079], [0.193, 8.203, 5.98], [6.542, 9.036, 13.985], [6.216, 10.227, 12.928], [7.91, 7.113, 8.143], [4.909, 0.551, 9.03], [1.519, 8.343, 12.119], [7.689, 4.542, 8.713], [4.22, 1.945, 9.542], [3.37, 6.848, 8.275], [3.718, 9.808, 12.383], [9.406, 5.905, 10.12], [10.143, 0.35, 12.064], [0.844, 6.546, 23.893], [0.836, 2.544, 22.325], [0.844, 5.069, 22.509], [4.342, 1.292, 23.905], [6.686, 1.866, 18.478], [7.865, 2.736, 17.062], [2.594, 5.396, 24.325], [2.596, 10.091, 18.477], [9.34, 1.377, 19.884], [7.664, 9.486, 15.061], [6.092, 3.956, 22.799], [6.094, 0.144, 24.332], [0.84, 1.289, 23.905], [7.84, 10.323, 22.511], [6.109, 9.847, 17.193], [3.999, 0.869, 19.351], [0.758, 5.426, 19.215], [2.537, 8.832, 20.654], [7.804, 7.744, 20.194], [4.516, 2.639, 20.231], [7.843, 6.545, 23.896], [4.339, 7.793, 22.318], [0.842, 10.324, 22.504], [0.723, 2.459, 20.201], [2.591, 2.586, 24.279], [7.837, 2.546, 22.319], [7.845, 6.681, 18.327], [9.871, 10.311, 18.796], [6.095, 7.835, 24.273], [7.842, 1.294, 23.903], [4.343, 10.32, 22.516], [2.592, 3.954, 22.803], [9.617, 3.737, 20.603], [4.22, 6.275, 17.703], [8.245, 2.341, 15.185], [5.973, 6.547, 19.9], [6.092, 9.207, 22.801], [9.591, 9.21, 22.789], [7.55, 8.619, 16.947], [2.64, 4.939, 18.445], [0.924, 8.462, 18.545], [4.343, 6.54, 23.9], [2.586, 7.838, 24.27], [9.585, 2.59, 24.281], [7.838, 7.795, 22.31], [0.889, 7.352, 20.283], [2.594, 3.442, 20.636], [9.593, 5.4, 24.323], [4.342, 5.069, 22.51], [4.297, 8.901, 18.658], [9.593, 7.841, 24.26], [4.298, 7.675, 20.235], [4.339, 2.542, 22.32], [2.591, 9.206, 22.795], [6.055, 9.001, 20.662], [0.433, 4.952, 14.85], [1.217, 0.57, 19.712], [7.937, 9.3, 18.863], [5.847, 10.475, 19.105], [9.594, 0.146, 24.321], [6.092, 5.394, 24.324], [9.419, 6.502, 20.304], [3.663, 6.394, 15.014], [7.666, 2.591, 20.246], [2.588, 0.144, 24.324], [0.678, 2.002, 15.162], [7.842, 5.073, 22.508], [0.844, 7.795, 22.307], [6.089, 2.586, 24.274], [9.59, 3.958, 22.804], [6.069, 3.772, 20.813], [9.717, 8.969, 20.607], [3.22, 0.86, 16.889], [6.168, 1.235, 20.704], [9.552, 3.499, 13.839], [2.808, 3.701, 16.271], [9.394, 9.536, 12.721], [9.556, 3.707, 17.529], [2.798, 6.364, 19.967], [8.8, 0.856, 17.304], [9.665, 8.914, 16.643], [0.825, 0.368, 17.327], [9.381, 5.268, 18.652], [4.543, 4.126, 18.776], [5.197, 8.57, 14.754], [9.512, 0.439, 15.299], [0.716, 7.675, 16.661], [9.931, 6.397, 17.155], [1.866, 6.053, 16.862], [1.552, 2.992, 18.357], [2.252, 4.978, 14.983], [7.616, 4.309, 18.984], [6.534, 4.332, 16.7], [6.17, 7.11, 16.689], [1.79, 1.994, 16.68], [6.064, 5.498, 18.064], [2.647, 8.615, 16.655], [4.28, 7.65, 16.208]]}, "run_times": ["melt and quench of 2 cells with the learned potential PET-MAD, 64 runs (170 atoms): 2,797 to 6,468 s each on 4 vCPUs (AMD EPYC, Intel Xeon).", "r²SCAN relaxation in VASP, 127 runs (170 atoms): 1,144 to 11,300 s each on 16 vCPUs (AMD EPYC, Intel Xeon).", "HSE06 single point in VASP, 4 runs (170 atoms): 1,618 to 2,633 s each on 16 vCPUs (AMD EPYC)."]}